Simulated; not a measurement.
{"formula": "BaS2O7", "space_group": "P-1", "property": "point defect", "of": {"defect": "interstitial Cu"}, "method": {"name": "r²SCAN supercell at one k-point, searched from several starting structures in PBEsol, corrected for its size, and set against HSE06's band edges", "program": "VASP 6.6.1, with our DFT code for the band edges and the permittivity, and pydefect 0.10.1 for the correction", "known_error": "Twenty-nine levels of Ti to Cu, nearly all in tetrahedral semiconductors, were 0.2 eV from measured ones on average, but both in gaps of over 3.5 eV were 0.8 too high; formation energies were 0.5 eV off for Schottky and Frenkel pairs, nearly all in halides, and a like calculation of neutral oxygen vacancies was 0.8 eV off."}, "notes": ["Charges from +3 to −1 were calculated, in a supercell of 60 atoms whose images lie 10.8 Å apart. There, at one mean-value k-point, away from Γ, VASP relaxed eight defect structures with PBEsol, and then, with r²SCAN, the best at each charge that the defect held. A relaxation stops, often at its first step in the second functional, once it is predicted to gain under 4 meV more in the first or 8 meV in the second, and that gain is counted. One that runs out of steps may have up to 50 meV left. The size correction (after Kumagai and Oba) uses a static permittivity of 4.4 to 7.7 by axis.", "Each charge's spin was chosen at a k-point that splits degenerate levels, and in PBEsol unless another came close there, so a higher one may be the true one. Only its likeliest places were calculated, so a lower one may have been missed. Only the nearest neighbours are listed, so longer bonds may be left out.", "The remaining notes are on the crystal's structure and ground state.", "The gap in r²SCAN is typically 20 to 30% too narrow, by our tests."], "caution": "Some of these results are doubtful; see the notes after them.", "structure": {"cell": {"a": 5.202, "b": 8.038, "c": 10.257, "alpha": 99.65, "beta": 103.44, "gamma": 108.95}, "sites": [["Ba", "1a", 0, 0, 0], ["Ba", "1h", 0.5, 0.5, 0.5], ["S", "2i", -0.007, 0.6942, 0.2783], ["S", "2i", 0.1703, 0.6917, 0.7803], ["O", "2i", 0.0018, 0.8039, 0.18], ["O", "2i", 0.195, 0.2939, 0.6408], ["O", "2i", -0.1075, 0.7036, 0.7744], ["O", "2i", 0.1736, 0.5161, 0.8345], ["O", "2i", 0.2658, 0.6976, 0.3536], ["O", "2i", 0.2116, 0.6646, 0.6448], ["O", "2i", 0.3993, 0.8399, 0.8903]], "relaxed_in": "r²SCAN", "starting_structure": "a guess, made by putting other elements into another crystal's structure, and relaxing or resizing it with learned potentials"}, "values": {"stable_charges": null, "transition_levels": null, "formation_energy_with_fermi_level_at_valence_band_top_eV": null, "formation_energy_with_fermi_level_in_mid_gap_eV": null}, "ground_state": {"method": "r²SCAN", "program": "our DFT code", "energy_above_hull_meV_per_atom": 14, "magnetic_order": "none"}, "notes_on_the_results": {"notes": ["The band edges are HSE06's, by our DFT code, 7.0 eV apart. Aligned by the mean electrostatic potential, HSE06's valence-band top lies 0.87 eV below r²SCAN's, and its conduction-band bottom 0.26 eV above r²SCAN's, whose gap is 5.89 eV with the supercell's settings. Unless it is said below, a deep level stays put while those edges move, so its depth changes by that edge's shift.", "The defect's levels aren't settled, since at a charge of +3, +2, +1 and −1 the whole cell rearranged. Started from the same rearrangement, the perfect supercell gains nothing that matters in PBEsol, so the rearrangement is the defect's own, and reaches too far for this cell.", "The study goes on without counting those runs of the defect, so none of the numbers below is settled. That leaves no calculated state at a charge of +3, +2 and −1, though one there may be stable. It may lie far lower, so any formation energy below may be far too high, and any charge beyond those that were calculated is a guess. As the Fermi level rises through the gap, the defect's charge goes from +1 to 0. (+1/0) lies 3.65 eV above the valence-band top and 3.37 eV below the conduction-band bottom.", "At a charge of +1, it has 3 O at 1.94 to 2.24 Å, and 2 O atoms have moved 0.8 to 1.0 Å towards it. At a charge of 0, with one unpaired electron and 83% of the atoms' spin on one S and three O, it has 3 O at 1.89 to 2.29 Å, and one O atom has moved 1.5 Å towards it.", "Formation energy, not settled: 3.03 eV with the Fermi level in mid-gap (−0.48 eV at the valence-band top and 3.17 eV at the conduction-band bottom), under the conditions of growth that favour the defect most, with a chemical potential, counted from the element at 0 K, of −1.02 eV for Cu, in equilibrium with elemental S, solid BaS₄O₁₃ from the Materials Project, solid BaSO₄ from the Materials Project and solid CuS₂O₇ (structure by analogy). Where the energy is below zero, the defect would form until it had moved the Fermi level. These energies put the crystal 14 meV per atom above its competing phases of other formulas, which is within the functional's error, so it is taken as level with them, which narrows the chemical potentials' range or fixes them.", "At a charge of 0 the defect can capture a hole from the valence-band top, which frees 3.65 eV. Its luminescence isn't settled, since its levels aren't, so these numbers are only for information. The atoms then move, by 10.6 amu^½ Å in mass-weighted distance, and give 2.88 eV to phonons, so the emission peaks at 0.77 eV. Of that relaxation, 0.60 eV is the correction for the cell's size, mostly for the ions' polarisation beyond it. The motion and its forces are only those within the cell. By the forces that set off that motion, the phonons' mean energy is 29 meV, and so the Huang–Rhys factor is 98. That makes the band 0.69 eV wide at half its height in the cold, and 0.96 eV at 300 K. The two states' parabolas cross 0.05 eV up, which is the classical barrier to capture without light. Any error in HSE06's gap passes into these energies.", "At a charge of +3, +2, +1 and −1 at least one starting structure didn't settle, or rearranged the whole cell, and is left out. Where Cu has a partly filled d or f shell, its levels are less sure, since r²SCAN misplaces such a shell.", "These further numbers aren't settled. States at a charge of +3, +2, +1 and −1 aren't counted, since the whole cell rearranged. If they are counted, then by r²SCAN's own states, at +3, +2, +1, 0 and −1, (+2/+1) lies 1.34 eV above the valence-band top, (+1/−1) lies 3.04 eV above the valence-band top and the uncounted state at a charge of +3 misses being stable by 0.54 eV. The formation energy in mid-gap is then 1.78 eV, under the conditions of growth that favour the defect most.", "The remaining notes are on the crystal's structure and ground state.", "The crystal's relaxation moved far from the starting structure."]}, "run_times": {"this_property": ["Our DFT code, r²SCAN single point (20 atoms, 30 k-points): 9 s on 4 vCPUs (AMD EPYC).", "Our DFT code, HSE06 single point with band energies (20 atoms, 18 k-points, bands at 3 k-points): 2.8 min on 16 vCPUs (Intel Xeon).", "Our DFT code, r²SCAN single point with band energies (20 atoms, 64 k-points, bands at 4 k-points): 19 s on 16 vCPUs (Intel Xeon).", "Our DFT code, r²SCAN DFPT Γ-point phonons, permittivity and Born charges with their ground state (20 atoms, 30 k-points, further k-points of its own for the field's response): 65 s on 16 vCPUs (AMD EPYC).", "pydefect, finite-size charge corrections, 14 runs: 1 to 3 s each on 4 vCPUs, summing to 31 s.", "Its runs, timed or not, include those on the perfect crystal, and any on an element, but not those behind its hull of competing phases."]}}